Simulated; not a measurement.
{"formula": "Mg2GeO4", "space_group": "Fd-3m", "property": "elastic stiffness", "method": {"name": "r²SCAN, from the stresses under strains of about 1% with the atoms relaxed, at 0 K", "program": "dft", "known_error": "In our tests of r²SCAN on semiconductors and insulators without moments, the bulk modulus was typically 6% from the measured one (167 crystals), and the shear modulus 4%, mostly too high (57)."}, "notes": ["The constants are the independent ones, in Voigt's notation.", "The first three moduli are a polycrystal's, as Hill's means of Reuss's and Voigt's bounds, and they give the sound speeds and the Debye temperature. The hydrostatic bulk modulus is a single crystal's, in the limit of zero pressure. The minimum conductivity is Cahill's estimate of what vibrations alone would carry in the same solid fully disordered, at high temperature, and isn't the crystal's.", "An elastically stable crystal can still have unstable vibrations.", "The remaining notes are on the crystal's structure and ground state.", "The measured crystal that matches it was made under high pressure, and may be only metastable at normal pressure.", "The gap in r²SCAN is typically 20 to 30% too narrow, by our tests."], "caution": "The crystal's structure or ground state is in some doubt; see the notes after the results.", "values": {"bulk_modulus_GPa": 177, "shear_modulus_GPa": 109, "young_modulus_GPa": 271, "poisson_ratio": 0.24, "elastically_stable": true, "elastic_constants_GPa": {"C11": 295, "C12": 118, "C44": 126}, "density_g_per_cm3": 4.39, "hydrostatic_bulk_modulus_GPa": 177, "bulk_modulus_bounds_GPa": [177, 177], "shear_modulus_bounds_GPa": [107, 111], "universal_anisotropy_index": 0.15, "bulk_over_shear_modulus": 1.62, "young_moduli_along_x_y_z_GPa": [227, 227, 227], "linear_compressibilities_along_x_y_z_per_TPa": [1.88, 1.88, 1.88], "longitudinal_sound_speed_km_per_s": 8.58, "transverse_sound_speed_km_per_s": 4.99, "mean_sound_speed_km_per_s": 5.53, "debye_temperature_K": 764, "minimum_lattice_thermal_conductivity_W_per_m_K": 2.2}, "measured": ["Measured: C11 300 GPa (spinel, single crystal, 298 K).", "Measured: C12 118 GPa (spinel, single crystal, 298 K).", "Measured: C44 126 GPa (spinel, single crystal, 298 K).", "Measured: bulk modulus 179 GPa (spinel, single crystal, 298 K, adiabatic).", "Measured: density 4.389 g/cm³ (spinel, single crystal, 298 K).", "Measured: density 4.38 g/cm³ (spinel).", "Measured: longitudinal speed of sound 8.54 km/s (spinel, polycrystal).", "Measured: shear modulus 110 GPa (spinel, single crystal, 298 K).", "Measured: transverse speed of sound 4.9 km/s (spinel, polycrystal)."], "structure": {"origin_choice": 2, "cell": {"a": 8.248}, "sites": [["Mg", "16c", 0, 0, 0], ["Ge", "8b", 0.375, 0.375, 0.375], ["O", "32e", 0.2502, 0.2502, 0.2502]], "relaxed_in": "r²SCAN", "starting_structure": "a measured one from the Crystallography Open Database"}, "ground_state": {"method": "r²SCAN", "program": "dft", "energy_above_hull_meV_per_atom": 0, "magnetic_order": "none"}, "notes_on_the_results": {"notes": ["The remaining notes are on the crystal's structure and ground state.", "Learned potentials relaxed some other structures of this formula and put them higher, and DFT didn't calculate them, so one may still be lower."]}, "run_times": {"this_property": ["r²SCAN relaxation in a fixed cell for the elastic constants, 2 runs (14 atoms, 5×5×5 k-mesh): 10 s (5 steps) and 18 s (4 steps) on 16 vCPUs."]}}